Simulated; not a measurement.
{"formula": "MgAu3", "space_group": "I4/mmm", "property": "plasma frequency and Fermi velocity", "method": {"name": "r²SCAN", "program": "The DFT code and BoltzTraP2 26.3.1", "known_error": "In our tests on 28 metals, its plasma frequencies missed the measured ones by 13% in the median and were mostly too high, most of all in the magnets Fe and FeSn, at 1.7 and 2.6 times the measured."}, "notes": ["BoltzTraP2 interpolated the bands from 918 irreducible k-points. The sums over the Fermi surface are at 300 K, without spin–orbit coupling. The plasma frequency is Drude's, unscreened. All electrons are taken to have one mean free path λ, which isn't calculated. Correlations that make electrons heavier are left out."], "structure": {"cell": {"a": 4.09, "c": 16.51}, "sites": [["Mg", "4e", 0, 0, 0.1276], ["Au", "4c", 0, 0.5, 0], ["Au", "4d", 0, 0.5, 0.25], ["Au", "4e", 0, 0, 0.377]], "relaxed_in": "r²SCAN", "starting_structure": "a calculated one from the Open Quantum Materials Database"}, "values": {"plasma_frequency_eV": 6.64, "rms_fermi_velocity_1e5_m_per_s": 11.4, "resistivity_times_mean_free_path_1e-16_ohm_m2": 13.2, "lowest_plasma_frequency_eV": 5.58, "highest_plasma_frequency_eV": 7.12, "resistivity_times_mean_free_path_along_best_axis_1e-16_ohm_m2": 11.7, "resistivity_times_mean_free_path_along_worst_axis_1e-16_ohm_m2": 17.9}, "ground_state": {"method": "r²SCAN", "program": "dft", "energy_above_hull_meV_per_atom": 5, "magnetic_order": "none"}, "notes_on_the_results": {"notes": ["The plasma frequency is 7.12 eV in the ab plane and 5.58 along c, with a root mean square of 6.64. On their own k-mesh, these sums have 0.22 states per eV and atom at the Fermi level.", "The resistivity times λ is 11.7 × 10⁻¹⁶ Ω m² in the ab plane and 17.9 along c, with a harmonic mean of 13.2.", "The remaining notes are on the crystal's structure and ground state.", "The crystal lies 5 meV per atom above another structure of this formula, one from the Materials Project in space group Cmcm."]}, "run_times": {"this_property": ["r²SCAN single point with band energies, 2 runs (8 atoms, 400 k-points): 24 s (bands at 60 k-points) and 36 s (bands at 157 k-points) on 4 vCPUs (Intel Xeon).", "r²SCAN single point with band energies, 5 runs (8 atoms, 400 k-points): from 9 s to 22 s (both of those: bands at 320 k-points) on 16 vCPUs, summing to 75 s.", "BoltzTraP2, band interpolation and Boltzmann transport, 4 runs (8 atoms, 5 bands): from 9 s (157 irreducible k-points) to 15 s (918 irreducible k-points) on 4 vCPUs, summing to 50 s.", "Together these used 27 vCPU-minutes."]}}